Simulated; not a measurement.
{"formula": "Y2Si", "space_group": "Pnma", "property": "orbital make-up of the electronic states", "method": {"name": "r²SCAN, with Löwdin's projections of the states", "program": "our DFT code", "known_error": "In our tests on 61 crystals, our DFT code and VASP agreed within 0.05 eV on a centre and 1 point on a share nine times in ten, but another choice of orbitals often changes a share by 10 to 60% of itself, and typically moves a centre by 0.1 eV, or by 0.3 for an early metal's d and 0.7 for a metal's p."}, "notes": ["Our DFT code projects the states on free atoms' orbitals, made orthogonal by Löwdin's method, and our own script averages over energy, so counts and shares are approximate.", "A shell's centre is the mean energy of the middle 80% of its filled states, over all its element's atoms, and its marks are the means around their 10% and 90% points. Its count includes its share of the bonds, so a formally empty shell has one too.", "Energies are from the Fermi level, and states are counted down to −17 eV. A shell may have gaps between its marks, so its centre is a mean and needn't be a level. Weight in a distant band can pull a mark far out, and the centre too.", "Densities of states are of both spins, and are converged to about 5%, except beside narrow peaks and in dips. Those at the Fermi level are averaged over about 0.1 eV, so beside a steep edge they take in its tail.", "The rest of the states lies in shells that aren't named, such as most elements' outer s, or in no orbital, as between the atoms. Most metals' empty p shells aren't projected on, so their neighbours' counts and shares take in part of that weight.", "The d shell of Y is wide enough to take in part of the neighbours' states, so its weight in the filled states and at the Fermi level can be too high.", "The remaining notes are on the crystal's structure and ground state.", "r²SCAN can give a metal moments that are too large, or that the real one lacks, and can choose the wrong order."], "structure": {"cell": {"a": 7.74, "b": 4.377, "c": 9.049}, "sites": [["Y", "4c", 0.0322, 0.25, 0.1651], ["Y", "4c", 0.1405, 0.25, 0.5636], ["Si", "4c", 0.2498, 0.25, 0.8706]], "relaxed_in": "r²SCAN", "starting_structure": "a calculated one from the Open Quantum Materials Database"}, "values": {"filled_shells": {"Y 4d": {"electrons_per_atom": 2.1, "centre_eV": -1.93, "lower_mark_eV": -5.5, "upper_mark_eV": -0.5}, "Si 3p": {"electrons_per_atom": 3.2, "centre_eV": -2.35, "lower_mark_eV": -3.7, "upper_mark_eV": -1.4}}, "states_at_the_fermi_level_per_eV_per_atom": 0.37, "mean_states_per_eV_per_atom_in_ranges_from_the_fermi_level": {"−1.5 to 0 eV": 0.48, "−0.3 to 0 eV": 0.27, "0 to 0.3 eV": 0.88, "0 to 1.5 eV": 0.89}, "shares_at_the_fermi_level_percent": {"Y 4d": 81, "Si 3p": 8, "the rest": 11}, "states_at_the_fermi_level_per_eV_per_atom_of_its_element": {"Y 4d": 0.46, "Si 3p": 0.089}}, "ground_state": {"method": "r²SCAN", "program": "our DFT code", "energy_above_hull_meV_per_atom": 55, "magnetic_order": "ferromagnetic"}, "notes_on_the_results": {"notes": ["Within 1.5 eV of the Fermi level the density of states, per eV and atom and averaged over about 0.1 eV, is highest (1.29) at +0.30 eV. It stays above half of that from +0.08 to +0.97 eV. Within 1.5 eV of the Fermi level it is lowest (0.25) at −0.15 eV."]}, "run_times": {"this_property": ["Our DFT code, r²SCAN single point with density of states (12 atoms, 160 k-points, 1,080-point k-mesh for the density of states, spin-polarised): 86 s on 16 vCPUs (Intel Xeon)."]}}